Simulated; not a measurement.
{"formula": "CdZnSeS", "space_group": "R3m", "property": "refractive index and optical absorption", "method": {"name": "r²SCAN by independent particles, moved to HSE06's gap, without excitons, local fields, phonons or spin–orbit coupling", "program": "dft", "known_error": "In our tests on 54 crystals with direct gaps over 1.2 eV, it missed the refractive index measured below the gap by 3% on average, while Abbe numbers were about a quarter too high, and absorption near the edge was often only half the measured."}, "notes": ["The onsets share the error of HSE06's gap. In our tests on 150 semiconductors to which it gave 1 to 4 eV, HSE06 missed the measured gap by 0.3 eV on average, and was up to about 1 eV too narrow in ionic ones.", "The remaining notes are on the crystal's structure and ground state.", "The gap in r²SCAN is typically 20 to 30% too narrow, by our tests."], "caution": "Some of these results are doubtful; see the notes after them.", "values": {"refractive_index_at_long_wavelengths": 2.41, "electronic_permittivity": 5.82, "refractive_index_at_589_nm": 2.59, "refractive_index_at_589_nm_by_polarisation": {"across c": 2.54, "along c": 2.69}, "birefringence_at_long_wavelengths": 0.051, "birefringence_at_589_nm": 0.158, "abbe_number": null, "onset_of_direct_absorption_at_1_per_μm_eV": 1.69, "onset_above_band_gap_eV": 0.06, "onset_of_direct_absorption_at_10_per_μm_eV": 3.58, "direct_absorption_at_589_nm_per_μm": 2.4, "efficiency_of_an_ideal_solar_cell_0.5_μm_thick_by_direct_absorption_percent": 26.3}, "structure": {"cell": {"a": 4.045, "c": 20.293}, "sites": [["Cd", "3a", 0, 0, 0], ["Zn", "3a", 0, 0, 0.4908], ["Se", "3a", 0, 0, 0.6111], ["S", "3a", 0, 0, 0.1246]], "relaxed_in": "r²SCAN", "starting_structure": "a calculated one from the Alexandria database"}, "ground_state": {"method": "r²SCAN", "program": "dft", "energy_above_hull_meV_per_atom": 86, "magnetic_order": "none"}, "notes_on_the_results": {"notes": ["Every transition is moved up by 0.52 eV, which makes the least direct gap 1.63 eV, as in HSE06. That is also its band gap.", "The transition across r²SCAN's least direct gap, at Γ, is allowed: its Kane energy 2|p|²/m is 3.44 eV, as a mean over polarisations (5.2 across c and 0.00 along c). That is summed over the 2 transitions within about 0.03 eV of the lowest.", "Some polarisation reaches 1 per μm at 1.66 eV, and at 2.19 eV all of them do, a spread of 0.54 eV. By axis, it is first reached at 1.66 eV across c and 2.19 eV along c.", "Up to 9 eV, the mean ε₂, smoothed, has peaks of 13 at 6.3 eV and 7.6 at 7.9 eV.", "Light of 589 nm lies above the direct gap, so the index there is the real part of a complex one, which we haven't tested and which can change fast with the wavelength. The mean index rises by 0.0375 from 656 to 486 nm, for an Abbe number of 42.4, which doesn't count, since the crystal absorbs at or near those wavelengths.", "Sunlight (AM1.5G) offers 24.7 mA/cm² above the band gap of 1.63 eV, of which a film 500 nm thick on a mirror, with no reflection at its front, absorbs 21.6. With only the radiative loss of a perfect absorber with that gap, a film's efficiency would be 26.3%.", "Spin–orbit coupling, which is left out, narrows the least direct gap by 0.14 eV, and may move the onsets by as much."]}, "run_times": {"this_property": ["HSE06 single point (4 atoms, 196 k-points): 11 s on 16 vCPUs (AMD EPYC).", "r²SCAN single point with independent-particle optics, 2 runs (4 atoms, 196 k-points): 7 s (1 k-point for the optics, 7 empty bands) and 71 s (19 empty bands) on 4 vCPUs (AMD EPYC).", "Together these used 8.1 vCPU-minutes."]}}